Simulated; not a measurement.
{"formula": "Sr3Au4Zn7", "space_group": "C2/m", "property": "Bader charges", "method": {"name": "r²SCAN, with Bader's analysis of the density", "program": "our DFT code", "known_error": "In our tests on over 100 crystals, our DFT code's and VASP's mean charges of an element differed by 0.01 e in the median, and by about 0.3 e at most, in perchlorates, where our DFT code's match a calculation with all the electrons."}, "notes": ["Sites are numbered by element in the order of the structure's list, and are given only where an element's atoms differ by 0.05 e or more.", "A Bader charge is not an oxidation state: in a salt it's usually smaller, and in an alloy it also counts how the atoms share the space.", "Our own script averages the atoms' charges, and gives any maximum of the density on a bond between two like atoms of a non-metal or metalloid to those atoms.", "Electrons between the atoms, as in an electride, count as an atom's unless the density has a maximum there.", "The values leave out spin–orbit coupling."], "values": {"mean_charges_e": {"Sr": 1.4, "Au": -1.15, "Zn": 0.05}, "charges_of_unlike_sites_e": {"Au1": -1.09, "Au2": -1.2, "Zn1": -0.09, "Zn2": -0.08, "Zn3": 0.19, "Zn4": 0.12}, "mean_basin_volumes_Å3": {"Sr": 18.4, "Au": 28.6, "Zn": 17.2}}, "structure": {"cell": {"a": 16.373, "b": 4.39, "c": 9.438, "beta": 121.21}, "sites": [["Sr", "2a", 0, 0, 0], ["Sr", "4i", 0.2937, 0, 0.3186], ["Au", "4i", 0.125, 0, 0.8305], ["Au", "4i", 0.3607, 0, 0.7345], ["Zn", "2c", 0, 0, 0.5], ["Zn", "4i", 0.1082, 0, 0.3859], ["Zn", "4i", 0.3221, 0, 0.9843], ["Zn", "4i", 0.4916, 0, 0.3162]], "relaxed_in": "r²SCAN", "starting_structure": "a calculated one from the Alexandria database"}, "ground_state": {"method": "r²SCAN", "program": "our DFT code", "energy_above_hull_meV_per_atom": 31, "magnetic_order": "none"}, "run_times": {"this_property": ["Our DFT code, r²SCAN single point with Bader charges (14 atoms, 324 k-points): 26 s on 16 vCPUs (AMD EPYC)."]}}